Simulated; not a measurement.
{"formula": "CsBaPSe4", "space_group": "P2_1/m", "property": "effective masses", "method": {"name": "r²SCAN+rVV10 without spin–orbit coupling or phonons, as the bare bands' conductivity masses, averaged over each edge's carriers at 300 K", "program": "The DFT code and BoltzTraP2 26.3.1", "known_error": "In our tests against HSE06 with spin–orbit coupling, r²SCAN's mean masses were 8% off for the electrons of 12 semiconductors and 13% off for the holes of nine, which were mostly too light."}, "notes": ["A carrier's mass is the harmonic mean over directions.", "The distance to the next band is the least at one k-point, among the states within 0.1 eV of the edge.", "Values are capped at 50 mₑ. A heavier mass is only rough, and the interpolation's noise can make it far too light.", "Coordinates of k are in the reciprocal axes of the conventional cell.", "The remaining notes are on the crystal's structure and ground state.", "The gap in r²SCAN+rVV10 is typically 20 to 30% too narrow, by our tests."], "values": {"electron_mass_mₑ": 0.72, "electron_masses_by_direction_mₑ": {"along b": 0.49, "at 16° from c": 0.79, "at 16° from the normal to the bc plane": 1.2}, "electron_density_of_states_mass_mₑ": 0.73, "effective_density_of_conduction_states_at_300_K_per_cm3": 1.6e+19, "conduction_bottom_at": "zone-boundary point k = (0.5, 0, 0)", "distance_to_the_next_conduction_band_eV": 0.53, "hole_mass_mₑ": 1.0, "hole_masses_by_direction_mₑ": {"along b": 0.4, "along a": 2.3, "normal to the ab plane": "over 50"}, "hole_density_of_states_mass_mₑ": 2.5, "effective_density_of_valence_states_at_300_K_per_cm3": 9.9e+19, "valence_top_at": "zone-boundary point k = (0.5, 0, 0)", "distance_to_the_next_valence_band_eV": 0.11}, "structure": {"cell": {"a": 6.774, "b": 7.143, "c": 10.049, "beta": 110.01}, "sites": [["Cs", "2e", 0.1753, 0.25, 0.4094], ["Ba", "2e", 0.2823, 0.25, 0.9672], ["P", "2e", 0.6651, 0.25, 0.7902], ["Se", "2e", 0.8272, 0.25, 0.0256], ["Se", "2e", 0.8845, 0.25, 0.6739], ["Se", "4f", 0.4647, -0.0011, 0.7414]], "relaxed_in": "r²SCAN+rVV10", "starting_structure": "a calculated one from the Open Quantum Materials Database"}, "ground_state": {"method": "r²SCAN+rVV10", "program": "dft", "energy_above_hull_meV_per_atom": 0, "magnetic_order": "none"}, "notes_on_the_results": {"notes": ["Holes, whose edge lies at the zone-boundary point k = (0.5, 0, 0): 0.40 mₑ along b, 2.26 along a and 130 normal to the ab plane, with a harmonic mean of 1.02. Their density-of-states mass, with all bands and valleys, is 2.49 mₑ. At the edge's own wavevector, the next band lies 0.15 eV lower. Among the states within 0.1 eV of the edge, that vertical distance falls to about 0.11 eV."]}, "run_times": {"this_property": ["r²SCAN+rVV10 single point with band energies, 6 runs (14 atoms, 24 k-points): from 10 s (bands at 39 k-points) to 52 s (bands at 255 k-points) on 16 vCPUs (Intel Xeon), summing to 3.4 min.", "BoltzTraP2, band interpolation and Boltzmann transport (14 atoms, 5 bands, 611 irreducible k-points): 23 s on 4 vCPUs (AMD EPYC).", "Together these used 55 vCPU-minutes."]}}